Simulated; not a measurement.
{"formula": "SrCaMgSbP", "space_group": "Cmc2_1", "property": "lattice thermal conductivity", "of": {"temperature_K": 300}, "method": {"name": "the phonons' Boltzmann equation with three-phonon, four-phonon and isotope scattering, and wave-like tunnelling between branches, on forces from r²SCAN+rVV10", "program": "The DFT code, phono3py 4.13 and FourPhonon 1.3, with our own scripts for the force constants", "known_error": "In our test of r²SCAN near 300 K on 44 crystals that are bonded in three dimensions, it lay typically 13% above single crystals' measured values and 50% above polycrystals', and one in ten was off by a factor of 2."}, "notes": ["The crystal is taken as perfectly ordered, and any mixing of its elements on one kind of site, as in a solid solution, would usually lower the conductivity, and greatly if their masses differ widely.", "The conductivity is a mean over directions, for the perfect lattice as it is at 0 K, whether or not that survives to this temperature.", "The force constants were fitted to the forces in 142 randomly displaced supercells, with Born charges found by perturbation theory with r²SCAN.", "The strongest bonds set the cubic forces' share, which says little of a loosely held atom.", "The carriers' medians are weighted by the heat that each mode carries, and that of the free path needn't be the product of the other two. These medians follow whichever modes still carry the heat, so more scattering can raise them.", "Branches are counted from the lowest at each wavevector.", "The phonons' mesh has 810 wavevectors, and a listed mode's share of the heat is that of all its equivalent wavevectors together. The modes nearest Γ also stand for the longer waves that the mesh misses, so their shares, and those of the lowest frequencies, depend on the mesh.", "Tunnelling between branches is in the conductivity, and is left out of the shares of the heat and of the medians.", "Wavevectors q are in the reciprocal axes of the conventional cell. After ≡ comes the shortest equivalent one.", "The values leave out spin–orbit coupling.", "The remaining notes are on the crystal's structure and ground state.", "The gap in r²SCAN+rVV10 is typically 20 to 30% too narrow, by our tests."], "structure": {"cell": {"a": 4.42, "b": 16.774, "c": 7.64}, "sites": [["Sr", "4a", 0, 0.2158, 0], ["Ca", "4a", 0, 0.0372, 0.3718], ["Mg", "4a", 0, 0.4034, 0.2028], ["Sb", "4a", 0, 0.4323, 0.5782], ["P", "4a", 0, 0.1656, 0.6154]], "relaxed_in": "r²SCAN+rVV10", "starting_structure": "a calculated one from the Open Quantum Materials Database"}, "values": {"conductivity_W_per_m_K": 3.1, "conductivity_by_axis_W_per_m_K": {"a": 4.4, "b": 2.3, "c": 2.6}, "isotopically_pure_conductivity_W_per_m_K": 3.1, "conductivity_in_100_nm_grains_W_per_m_K": 2.0, "conductivity_by_axis_within_one_100_nm_grain_W_per_m_K": {"a": 3.0, "b": 1.4, "c": 1.7}, "frequency_below_which_heat_is_carried_in_100_nm_grains_cm-1": {"50%": 57, "90%": 170}, "percent_of_heat_by_the_lowest_three_branches_in_100_nm_grains": 63, "lattice_thermal_diffusivity_mm2_per_s": 2.3, "isochoric_heat_capacity_MJ_per_m3_K": 1.37, "heat_carriers": {"median_free_path_nm": 40, "median_speed_km_per_s": 2.3, "median_lifetime_ps": 16, "percent_of_heat_capacity_that_carries_half_the_heat": 0.97}, "frequency_below_which_heat_is_carried_cm-1": {"50%": 44, "90%": 114}, "percent_of_heat_by_frequency_cm-1": {"0 to 25": 18, "25 to 50": 42, "50 to 75": 17, "75 to 100": 10, "100 to 125": 4, "125 to 150": 1, "150 to 175": 2, "175 to 200": 1, "200 to 225": 2, "over 225": 4}, "percent_of_heat_by_branch": {"1": 27, "2": 22, "3": 25, "4": 5, "5": 4, "6": 3, "7 to 30": 14}, "modes_that_carry_the_most_heat": [{"branch": 3, "at": "q = (1/15, 0, 0)", "equivalent_wavevectors": 2, "frequency_cm-1": 26, "speed_km_per_s": 5.0, "lifetime_ps": 76, "percent_of_heat": 3.8}, {"branch": 1, "at": "q = (1/15, 0, 1/9)", "equivalent_wavevectors": 4, "frequency_cm-1": 18, "speed_km_per_s": 2.4, "lifetime_ps": 140, "percent_of_heat": 2.9}, {"branch": 3, "at": "q = (1/15, 0, 1/9)", "equivalent_wavevectors": 4, "frequency_cm-1": 35, "speed_km_per_s": 4.9, "lifetime_ps": 33, "percent_of_heat": 2.7}, {"branch": 3, "at": "q = (0, 1/3, 1/9)", "equivalent_wavevectors": 4, "frequency_cm-1": 35, "speed_km_per_s": 3.9, "lifetime_ps": 41, "percent_of_heat": 2.6}, {"branch": 3, "at": "q = (0, 0, 1/9)", "equivalent_wavevectors": 2, "frequency_cm-1": 20, "speed_km_per_s": 4.1, "lifetime_ps": 71, "percent_of_heat": 2.2}, {"branch": 3, "at": "q = (1/15, 1/3, 1/9)", "equivalent_wavevectors": 8, "frequency_cm-1": 46, "speed_km_per_s": 4.4, "lifetime_ps": 15, "percent_of_heat": 2.0}, {"branch": 2, "at": "q = (1/15, 1/3, 1/9)", "equivalent_wavevectors": 8, "frequency_cm-1": 26, "speed_km_per_s": 2.7, "lifetime_ps": 38, "percent_of_heat": 1.9}, {"branch": 3, "at": "q = (0, 1/3, 0)", "equivalent_wavevectors": 2, "frequency_cm-1": 29, "speed_km_per_s": 4.1, "lifetime_ps": 37, "percent_of_heat": 1.8}], "heat_capacity_weighted_anharmonic_linewidth_percent_of_frequency": 1.3, "cubic_forces_at_classical_thermal_displacements_percent_of_harmonic": 18, "four_phonon_percent_of_heat_carrying_phonons_scattering": 4, "tunnelling_percent_of_conductivity": 3}, "ground_state": {"method": "r²SCAN+rVV10", "program": "dft", "energy_above_hull_meV_per_atom": 15, "magnetic_order": "none"}, "notes_on_the_results": {"notes": ["The conductivity would be 4% higher without four-phonon scattering, and 1% lower in the relaxation-time approximation.", "Our own correction for the longest sound waves, which phono3py's mesh samples poorly, gives 12% of the conductivity.", "The grains' walls are taken to scatter every phonon. The conductivity in grains includes 0.09 W/(m K) of tunnelling, which was calculated again with the walls' scattering added to the modes' widths. The values by axis within one grain include tunnelling.", "By the fitted force constants, the lowest optical mode at Γ is 56 cm⁻¹, with 45% of its kinetic energy on Sb and 44% on Sr; and the lowest mode of the waves that double the cell, at the zone-boundary point q = (1, 0, 0) ≡ (0, 1, 0), is 40 cm⁻¹, moving the atoms mostly along c, with 62% of its kinetic energy on Sb and 17% on Ca. Under 40 cm⁻¹ the fit can be off by tens of cm⁻¹, and can hide a weak instability. A mode can be low because its atoms are heavy, so these shares needn't show which atom is held most loosely.", "A separate calculation of its harmonic spectrum, by frozen waves, found no imaginary mode at its own wavevectors."]}, "run_times": {"this_property": ["Drawing of randomly displaced supercells: 2 s on 4 vCPUs (AMD EPYC).", "r²SCAN+rVV10 single point, 146 runs: from 5 s (30 atoms, 2×2×2 k-mesh) to 31 s (50 atoms, 18 k-points) on 16 vCPUs (AMD EPYC), summing to 29 min.", "r²SCAN DFPT permittivity and Born charges with their ground state (10 atoms, 80 k-points, further k-points of its own for the field's response): 38 s on 16 vCPUs (AMD EPYC).", "phono3py and FourPhonon, phonon Boltzmann transport with three-phonon scattering and randomly sampled four-phonon processes, after a fit of force constants to given forces (10 atoms, 810 three-phonon q-points): 2.9 min on 16 vCPUs (AMD EPYC).", "Together these used 8.6 vCPU-hours."]}}